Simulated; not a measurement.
{"formula": "Sr2CuZrS5", "space_group": "Cmc2_1", "property": "relaxed structure and formation energy", "method": {"name": "r²SCAN", "program": "dft", "known_error": "On compounds other than oxides and halides in our tests, it missed measured formation enthalpies by 0.06 eV per atom and volumes by 1.6% on average. Its competing phases and elements may have used one too. Put on one zero, their energies agreed within 0.13 meV per atom in nine of ten, but about one magnetic run in fifty ended in another state."}, "notes": ["A learned potential took the relaxation's first steps, and DFT finished it. No distortion of lower symmetry was looked for, except any that an order of spins or orbitals brings, so the crystal may be unstable against one.", "The hull is built from a list of measured and predicted phases of these elements, in the same method. Most of those were relaxed by a learned potential and then loosely by DFT, which in a few left the potential's cell as it was.", "In our tests the cohesive energies of 22 transition metals missed by 0.4 eV per atom on average, and a compound carries its elements' errors in proportion.", "The states at the Fermi level are averaged over about 0.1 eV.", "A label such as Sr1 counts that element's sites, in the structure's order.", "Our list of phases has no other structure of this formula, so none was compared."], "values": {"formation_energy_eV_per_atom": -1.733, "energy_above_hull_meV_per_atom": 44, "cohesive_energy_eV_per_atom": 4.84, "band_gap_eV": 0.0, "states_at_fermi_level_per_eV_per_atom": 0.35, "unenhanced_sommerfeld_coefficient_mJ_per_K2_per_mol_of_atoms": 0.83, "density_g_per_cm3": 4.05, "volume_Å3_per_atom": 22.35, "magnetic_order": "none", "dimensions_of_bonding": 3, "is_polar": true, "nearest_neighbours_Å": {"Cu–S": 2.22, "Zr–S": 2.52, "Sr–S": 2.94}, "neighbours": {"Sr1": "8 S at 2.96 to 3.39 Å", "Sr2": "9 S (7 at 2.94 to 3.20 and 2 at 3.81 to 3.85 Å) and 2 Sr at 3.85 Å", "Cu": "4 S (1 at 2.22, 2 at 2.25 and 1 at 2.47 Å) and 2 Zr at 3.26 Å [CuS₄ tetrahedron, uneven bonds, angles 98 to 118°]", "Zr": "6 S at 2.52 to 2.64 Å and 2 Cu at 3.26 Å [ZrS₆ octahedron, angles 85 to 96°]", "S1": "2 Cu at 2.25 Å (118° apart), 1 Zr at 2.64 Å and 3 Sr (1 at 3.39, 1 at 3.81 and 1 at 3.85 Å)", "S2": "2 Zr at 2.59 Å (96° apart) and 3 Sr (2 at 3.11 and 1 at 3.13 Å)", "S3": "1 Cu at 2.47 Å, 2 Zr at 2.61 Å and 3 Sr (1 at 3.20 and 2 at 3.24 Å)", "S4": "1 Zr at 2.52 Å and 4 Sr (2 at 2.97 and 2 at 2.99 Å)", "S5": "1 Cu at 2.22 Å and 4 Sr (2 at 2.94 and 2 at 2.96 Å)"}, "shortest_distances_of_other_pairs_Å": {"Sr–Cu": 3.71, "Cu–Cu": 3.85, "Zr–Zr": 3.85, "Sr–Zr": 3.97}, "lowest_mixture_of_other_formulas": [{"formula": "Sr2Cu2ZrS5", "space_group": "C2/m", "share_of_atoms": 0.556, "formation_energy_eV_per_atom": -1.646, "structure_is_by_analogy": true}, {"formula": "SrS", "space_group": "Fm-3m", "share_of_atoms": 0.222, "formation_energy_eV_per_atom": -2.464, "structure_is_from": "the Materials Project"}, {"formula": "ZrS3", "space_group": "P2_1/m", "share_of_atoms": 0.222, "formation_energy_eV_per_atom": -1.418, "structure_is_from": "the Materials Project"}], "energy_above_that_mixture_meV_per_atom": 44}, "structure": {"cell": {"a": 3.849, "b": 17.253, "c": 12.12}, "sites": [["Sr", "4a", 0, 0.1155, 0], ["Sr", "4a", 0, 0.1232, 0.3617], ["Cu", "4a", 0, 0.4413, 0.2513], ["Zr", "4a", 0, 0.1999, 0.6707], ["S", "4a", 0, 0.0474, 0.657], ["S", "4a", 0, 0.296, 0.0273], ["S", "4a", 0, 0.3058, 0.3165], ["S", "4a", 0, 0.3457, 0.6783], ["S", "4a", 0, 0.5002, 0.4146]], "relaxed_in": "r²SCAN", "before_relaxation": {"source": "a calculated one from the Alexandria database", "space_group": "Cmc2_1", "cell": {"a": 3.859, "b": 17.355, "c": 12.15}, "sites": [["Sr", "4a", 0, 0.1159, 0], ["Sr", "4a", 0, 0.1225, 0.3613], ["Cu", "4a", 0, 0.4391, 0.2498], ["Zr", "4a", 0, 0.1991, 0.6701], ["S", "4a", 0, 0.0477, 0.654], ["S", "4a", 0, 0.2958, 0.0259], ["S", "4a", 0, 0.3057, 0.3166], ["S", "4a", 0, 0.3454, 0.6779], ["S", "4a", 0, 0.4995, 0.4136]]}}, "notes_on_the_results": {"notes": ["Through its 8 S, Sr1 shares faces with 4 Sr, edges with 2 Sr, 2 Cu and 3 Zr, and corners with 4 Sr, 2 Cu and 3 Zr. Through its 9 S, Sr2 shares faces with 4 Sr and 1 Zr, edges with 2 Sr, 2 Cu and 2 Zr, and corners with 6 Sr, 3 Cu and 3 Zr. Through its 4 S, Cu shares edges with 4 Sr and 2 Zr, and corners with 5 Sr and 2 Cu (Cu–S–Cu 118°). Through its 6 S, Zr shares a face with 1 Sr, edges with 5 Sr, 2 Cu and 2 Zr, and corners with 6 Sr.", "The formation energy is relative to fcc Sr (ferromagnetic in r²SCAN, unlike the real metal; the moments lower that metal by about 8 meV per Sr atom), fcc Cu, ω-Zr (lower in r²SCAN than its usual form) and orthorhombic S₈.", "No lower state came from starting with parallel or opposed spins."]}, "run_times": {"relaxation_and_ground_state": ["The learned potential PET-MAD, first guess at the structure, which DFT may not use (18 atoms): 14 s on 4 vCPUs (AMD EPYC).", "r²SCAN single point, 2 runs (18 atoms): 24 s (24 k-points, spin-polarised) and 34 s (80 k-points, light settings) on 4 vCPUs (AMD EPYC).", "r²SCAN single point, 9 runs: from 18 s (18 atoms, 80 k-points, spin-polarised, light settings) to 79 s (36 atoms, 40 k-points, spin-polarised, light settings) on 16 vCPUs (AMD EPYC), summing to 6.5 min.", "r²SCAN relaxation (18 atoms, 120 k-points, 6 steps): 25 s on 16 vCPUs (AMD EPYC).", "r²SCAN single point with band energies (18 atoms, 120 k-points, bands at 133 k-points): 44 s on 16 vCPUs (AMD EPYC).", "Together these used 2.1 vCPU-hours."]}}